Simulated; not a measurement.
{"formula": "BaB2Se4", "space_group": "Cccm", "property": "point defect", "of": {"defect": "Se on B's site"}, "method": {"name": "r²SCAN+rVV10 supercell at one k-point, searched from several starting structures in PBEsol, corrected for its size, and set against HSE06's band edges", "program": "VASP 6.6.1, with our DFT code for the band edges and the permittivity, and pydefect 0.10.1 for the correction"}, "notes": ["Charges from +3 to −3 were calculated, in a supercell of 56 atoms whose images lie 11.1 Å apart. There, at one mean-value k-point, away from Γ, VASP relaxed 25 defect structures with PBEsol, and then, with r²SCAN+rVV10, the best at each charge that the defect held. A relaxation stops, often at its first step in the second functional, once it is predicted to gain under 4 meV more in the first or 8 meV in the second, and that gain is counted. One that runs out of steps may have up to 50 meV left. The size correction (after Kumagai and Oba) uses a static permittivity of 7.5 to 9.9 by axis.", "The remaining notes are on the crystal's structure and ground state.", "The crystal lies 16 meV per atom above another structure of this formula, one built by analogy with a form of BaB₂S₄, in space group Cc.", "The gap in r²SCAN+rVV10 is typically 20 to 30% too narrow, by our tests."], "caution": "Some of these results are doubtful; see the notes after them.", "values": {"host_band_gap_eV": 2.54, "stable_charges": null, "transition_levels": [{"charges": "+3/+2", "above_valence_band_eV": null, "below_conduction_band_eV": null}], "formation_energy_with_fermi_level_at_valence_band_top_eV": {"+3": 1.06, "+2": null}, "formation_energy_with_fermi_level_in_mid_gap_eV": null, "growth_for_these_energies": {"favours_the_defect": "most", "chemical_potentials_from_elements_at_0_K_eV": {"Se": -0.13, "B": -0.35}, "in_equilibrium_with": ["the phases into which the crystal would decompose, in its place", "solid BSe from our own calculations", "solid Ba₂B₄Se₁₃ from the Materials Project", "solid Ba₇B₄Se₁₃ from the Materials Project"]}}, "structure": {"cell": {"a": 5.542, "b": 11.079, "c": 11.089}, "sites": [["Ba", "4a", 0, 0, 0.25], ["B", "8l", 0.0002, 0.2517, 0], ["Se", "8k", 0.25, 0.25, 0.1393], ["Se", "8l", 0.2495, 0.8894, 0]], "relaxed_in": "r²SCAN+rVV10", "starting_structure": "a calculated one, made by putting other elements into a structure from the Materials Project or the Crystallography Open Database and relaxing it with the learned potential PET-OMat"}, "ground_state": {"method": "r²SCAN+rVV10", "program": "our DFT code", "energy_above_hull_meV_per_atom": 16, "magnetic_order": "none"}, "notes_on_the_results": {"notes": ["Aligned by the mean electrostatic potential, HSE06's valence-band top lies 0.30 eV below r²SCAN+rVV10's, and its conduction-band bottom 0.36 eV above r²SCAN+rVV10's, whose gap is 1.87 eV with the supercell's settings. Unless it is said below, a deep level stays put while those edges move, so its depth changes by that edge's shift.", "The level (+3/+2) isn't settled: at a charge of +2, its electron might trap itself in so polar a crystal, and no distortion that would trap it was calculated. Whatever that state's energy, the charges +3 and +1 cross 0.21 eV above the valence-band top and 2.33 eV below the conduction-band bottom. The charges' crossing (+1/−1) lies 0.69 eV above the valence-band top.", "At a charge of +3, it has 4 Se at 2.32 to 2.79 Å, where B had 4 Se at 2.07 Å, and lies 0.3 Å off the site, and 2 Se atoms have moved 0.7 to 0.9 Å away from the defect's site, and two Se have formed a bond of 2.44 Å. At a charge of +1, it has 4 Se at 2.47 to 2.53 Å and 2 B at 2.91 to 2.98 Å, where B had 4 Se at 2.07 Å and 2 B at 2.77 Å. At a charge of −1, it has 3 Se at 2.41 to 2.75 Å, where B had 4 Se at 2.07 Å (of which 1 Se is now 3.53 Å away), and lies 1.2 Å off the site, and one Se atom has moved 1.4 Å away from the defect's site. At a charge of −2, with one unpaired electron and 81% of the atoms' spin on two Se, it has 3 Se at 2.44 to 2.96 Å, where B had 4 Se at 2.07 Å (of which 1 Se is now 3.66 Å away), and lies 1.5 Å off the site, and one Se atom has moved 1.3 Å away from the defect's site. At a charge of −3, it has 2 Se at 2.55 to 2.58 Å, where B had 4 Se at 2.07 Å (of which 2 Se are now 3.46 to 3.76 Å away), and lies 1.7 Å off the site, and one Se atom has moved 1.2 Å away from the defect's site. At a charge of 0 the defect has the localised hole. 52% of its orbital is on one Se, with 19% in all on two more Se nearby. The first Se's bond to B, of 1.98 Å, lengthens by 0.05 Å, and its 3 bonds to Ba, of 3.16 to 4.13 Å, lengthen by between 0.04 and 0.38 Å. The Se moves 0.24 Å relative to those neighbours.", "These energies put the crystal 13 meV per atom above its competing phases of other formulas, which is within the functional's error, so it is taken as level with them, which narrows the chemical potentials' range or fixes them.", "The following capture's numbers are only for information, and aren't settled, since the energy of one of its two charges isn't. At a charge of 0 the defect can capture an electron from the conduction-band bottom, which frees 1.57 eV. The atoms then move, by 5.2 amu^½ Å in mass-weighted distance, and give 0.48 eV to phonons, so the emission peaks at 1.09 eV. Of that relaxation, 0.16 eV is the correction for the cell's size, mostly for the ions' polarisation beyond it. The motion and its forces are only those within the cell. By the forces that set off that motion, the phonons' mean energy is 35 meV, and so the Huang–Rhys factor is 14. That makes the band 0.30 eV wide at half its height in the cold, and 0.40 eV at 300 K. The two states' parabolas cross 0.62 eV up, which is the classical barrier to capture without light. Any error in HSE06's gap passes into these energies.", "These further numbers aren't settled. A state at a charge of +2 isn't counted, since this method can't put a further, loosely held hole on the same footing as the trapped first one. If it is counted, then by r²SCAN+rVV10's own states, at +3, +2, +1, 0, −1, −2 and −3, without the trapped one, (+3/+2) lies 0.17 eV above the valence-band top, and (+2/+1) lies 0.24 eV above the valence-band top.", "Whether a charge more negative than +2 is stable isn't known, since that turns on an energy that this method can't give.", "These numbers aren't settled, and are only for information. The charges that came out stable are +3, +1, 0, −1, −2 and −3. With the Fermi level at the valence-band top, the formation energy came out at 3.35 eV or less at a charge of +2, 1.48 eV at +1, 1.88 eV at 0, 2.85 eV at −1, 4.82 eV at −2 and 7.09 eV at −3. A bound isn't a run's energy, but that of the next charge with a weakly bound carrier added. A localised carrier's energy is from an orbital of the distorted cell without it, and moves with its band edge from r²SCAN to HSE06. Counted from the valence-band top, the runs put the level (+3/+1) at 0.21 eV, the level (+1/0) at 0.40 eV, the level (0/−1) at 0.97 eV, the level (−1/−2) at 1.98 eV and the level (−2/−3) at 2.27 eV. In mid-gap the formation energy came out at 1.58 eV.", "The supercell's shape and volume were held, and the strain around this Se reaches its images, so the formation energies may be too high or too low.", "The size correction reaches 1.6 eV, so the energy at a charge of +3 is less sure. Only the nearest neighbours are listed, so longer bonds may be left out. HSE06 often makes so wide a gap too narrow, by a few tenths of an eV or, in the widest, by over 2 eV, so levels may lie further from one edge or both than is given, and one just inside the true gap may be missed. The edges' error also passes into the formation energies of charged states, and of those with a shallow or localised carrier."], "on_the_method": {"known_error": "This sort of defect wasn't checked systematically, but donors' levels deeper than 0.1 eV were 0.4 eV from measured ones on average, and anion vacancies' 0.6 eV; formation energies were 0.5 eV off for Schottky and Frenkel pairs, nearly all in halides, and a like calculation of neutral oxygen vacancies was 0.8 eV off."}}, "run_times": {"this_property": ["Our DFT code, r²SCAN single point, 2 runs (14 atoms): 9 s (24 k-points) and 20 s (144 k-points) on 4 vCPUs (AMD EPYC).", "Our DFT code, r²SCAN single point with band energies (14 atoms, 24 k-points, bands at 56 k-points): 12 s on 16 vCPUs (AMD EPYC).", "Our DFT code, r²SCAN single point with band energies, 2 runs (14 atoms): 12 s (81 k-points, bands at 4 k-points) and 13 s (24 k-points, bands at 8 k-points) on 4 vCPUs.", "Our DFT code, HSE06 single point with band energies (14 atoms, 24 k-points, bands at 1 k-point): 96 s on 16 vCPUs (Intel Xeon).", "Our DFT code, r²SCAN DFPT Γ-point phonons, permittivity and Born charges with their ground state (14 atoms, 48 k-points, further k-points of its own for the field's response): 2.6 min on 16 vCPUs (Intel Xeon).", "pydefect, finite-size charge corrections, 33 runs: 2 to 5 s each on 4 vCPUs (AMD EPYC), summing to 79 s.", "Its runs, timed or not, include those on the perfect crystal, and any on an element, but not those behind its hull of competing phases."]}}